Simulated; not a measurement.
{"formula": "RuSbTe", "space_group": "P2_1/c", "property": "point defect", "of": {"defect": "F on Te's site"}, "method": {"name": "HSE06 supercell at one k-point, with the atoms held where r²SCAN left them after a search in PBEsol, and corrected for its size", "program": "VASP 6.6.1, with our DFT code for the band gap and the permittivities, our DFT code for the step to the valence-band top, and pydefect 0.10.1 for the correction", "known_error": "Twenty donors' levels were 0.13 eV from measured ones on average, but the eight deeper than 0.1 eV were 0.3 off and the worst 1.2. Any check of this hybrid's levels against measurement, here or in the notes, used r²SCAN's step from the supercell's highest filled level to the valence-band top. None was repeated with the hybrid's own step, which is used here. That step is calculated in our DFT code, and is taken to be the same in VASP."}, "notes": ["Charges from +1 to −1 were calculated, in a supercell of 48 atoms whose images lie 9.8 Å apart. There, at one mean-value k-point, away from Γ, VASP relaxed eleven defect structures with PBEsol, and then, with r²SCAN, the best at each charge that the defect held. A relaxation stops, often at its first step in the second functional, once it is predicted to gain under 4 meV more in the first or 8 meV in the second, and that gain is counted. One that runs out of steps may have up to 50 meV left. The size correction (after Kumagai and Oba) uses a static permittivity of 30 to 31 by axis.", "Only the nearest neighbours are listed, so longer bonds may be left out."], "caution": "Some of these results are doubtful; see the notes after them.", "structure": {"cell": {"a": 6.648, "b": 6.565, "c": 6.712, "beta": 113.97}, "sites": [["Ru", "4e", 0.2233, 0.0003, 0.2062], ["Sb", "4e", 0.3591, 0.1396, 0.618], ["Te", "4e", 0.1538, 0.635, 0.3201]], "relaxed_in": "r²SCAN", "starting_structure": "a calculated one from the Materials Project"}, "values": {"host_band_gap_eV": 1.07, "stable_charges": [1, 0, -1], "transition_levels": [{"charges": "+1/0", "above_valence_band_eV": 0.24, "below_conduction_band_eV": 0.82}, {"charges": "0/-1", "above_valence_band_eV": 0.29, "below_conduction_band_eV": 0.77}]}, "ground_state": {"method": "r²SCAN", "program": "our DFT code", "energy_above_hull_meV_per_atom": 18, "magnetic_order": "none"}, "notes_on_the_results": {"notes": ["VASP then ran HSE06 on three of the defect's structures and on the perfect cell, with the atoms held. Those are the states that were stable in r²SCAN or might become so, and the hybrid hasn't tested any other charge. The valence-band top is the perfect cell's highest level, moved by HSE06's own step from its k-point to the true top, and the gap of 1.1 eV is HSE06's by our DFT code. These values leave out spin–orbit coupling, which hardly changes the ground state's gap. The step from the perfect cell's highest filled level to the valence-band top is 0.28 eV, by two HSE06 runs in our DFT code on r²SCAN's structures: the perfect supercell at its one k-point, and the crystal's own cell on a k-mesh. Having only one k-point shifts that level, usually downwards through the exact exchange, and counting the step from it cancels that error.", "As the Fermi level rises through the gap, the defect's charge goes from +1 to 0, then −1. (+1/0) lies 0.24 eV above the valence-band top and 0.82 eV below the conduction-band bottom. (0/−1) lies 0.29 eV above the valence-band top and 0.77 eV below the conduction-band bottom.", "Counting from the valence-band top, the study from r²SCAN's energies, in the same gap, has (+1/−1) at 0.50 eV.", "At a charge of +1, it has 2 Ru at 2.21 Å, where Te had 3 Ru at 2.60 Å and 1 Sb at 2.91 Å (of which 1 Ru is now 3.05 Å away and 1 Sb is now 3.33 Å away), and lies 0.4 Å off the site. At a charge of 0, with one unpaired electron and 77% of the atoms' spin on two Ru, it has 1 Sb at 2.07 Å, where Te had 3 Ru at 2.60 Å and 1 Sb at 2.91 Å (of which 3 Ru are now 2.89 to 3.13 Å away), and lies 0.8 Å off the site. At a charge of −1, it has 1 Sb at 2.06 Å, where Te had 3 Ru at 2.60 Å and 1 Sb at 2.91 Å (of which 3 Ru are now 2.88 to 3.27 Å away), and lies 0.8 Å off the site.", "The charge 0 is stable by only 0.02 eV, which is within this method's error, so it may not be stable at all.", "The remaining notes are on the crystal's structure and ground state.", "The crystal lies 18 meV per atom above another structure of this formula, one from our own calculations in space group P2_1/c too but with its atoms arranged differently.", "Without spin–orbit coupling, a narrow gap in r²SCAN of a compound of Sb, Te, Hg or Tl can be too wide as well as too narrow."]}, "run_times": {"this_property": ["Our DFT code, r²SCAN single point (12 atoms, 32 k-points): 10 s on 4 vCPUs (AMD EPYC).", "Our DFT code, HSE06 single point with band energies (12 atoms, 64 k-points, bands at 4 k-points): 3.8 min on 16 vCPUs (AMD EPYC).", "Our DFT code, HSE06 single point (12 atoms, 64 k-points): 2.6 min on 16 vCPUs (AMD EPYC).", "Our DFT code, r²SCAN single point with band energies (12 atoms, 72 k-points, bands at 4 k-points): 14 s on 4 vCPUs (AMD EPYC).", "Our DFT code, r²SCAN DFPT Γ-point phonons, permittivity and Born charges with their ground state (12 atoms, 96 k-points, further k-points of its own for the field's response): 2.8 min on 16 vCPUs (AMD EPYC).", "pydefect, finite-size charge corrections, 12 runs: 2 to 3 s each on 4 vCPUs, summing to 25 s.", "Our DFT code, HSE06 single point of the perfect supercell for the step to the valence-band top (48 atoms, 1 k-point): 24 s on 16 vCPUs (Intel Xeon).", "Our DFT code, HSE06 single point with band edges for the step to the valence-band top (12 atoms, 64 k-points): 37 s on 16 vCPUs (Intel Xeon).", "Its runs, timed or not, include those on the perfect crystal, and the semilocal search for the defect's structures."]}}